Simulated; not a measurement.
{"formula": "AuScO3", "space_group": "Cmmm", "property": "effective masses", "method": {"name": "r²SCAN without spin–orbit coupling or phonons, as the bare bands' conductivity masses, averaged over each edge's carriers at 300 K", "program": "The DFT code and BoltzTraP2 26.3.1"}, "notes": ["A carrier's mass is the harmonic mean over directions.", "The distance to the next band is the least at one k-point, among the states within 0.1 eV of the edge.", "Spin–orbit coupling on its heavy atoms can change the masses markedly.", "Coordinates of k are in the reciprocal axes of the conventional cell."], "caution": "Some of these results are doubtful; see the notes after them.", "structure": {"cell": {"a": 8.07, "b": 10.085, "c": 3.159}, "sites": [["Au", "2a", 0, 0, 0], ["Au", "2b", 0.5, 0, 0], ["Sc", "4f", 0.25, 0.25, 0.5], ["O", "4j", 0, 0.1312, 0.5], ["O", "8p", 0.1697, 0.3604, 0]], "relaxed_in": "r²SCAN", "starting_structure": "a calculated one from the Alexandria database"}, "values": {"electron_mass_mₑ": 3.5, "electron_masses_by_direction_mₑ": {"along b": 2.3, "along a": 4.2, "along c": 5.7}, "electron_density_of_states_mass_mₑ": 4.7, "effective_density_of_conduction_states_at_300_K_per_cm3": 2.6e+20, "conduction_bottom_at": "zone-boundary point k = (0, 1, 0.5)", "distance_to_the_next_conduction_band_eV": 1.97, "hole_mass_mₑ": 2.2, "hole_masses_by_direction_mₑ": {"along a": 1.3, "along b": 2.5, "along c": 5.3}, "hole_density_of_states_mass_mₑ": 3.0, "effective_density_of_valence_states_at_300_K_per_cm3": 1.3e+20, "valence_top_at": "zone-boundary point k = (0, 0, 0.5)", "distance_to_the_next_valence_band_eV": 0.54}, "ground_state": {"method": "r²SCAN", "program": "dft", "energy_above_hull_meV_per_atom": 49, "magnetic_order": "none"}, "notes_on_the_results": {"notes": ["The gap of these bands, 1.00 eV, is well under HSE06's with spin–orbit coupling, 2.24, so their edges may be other states than the real ones, or have other shapes.", "The remaining notes are on the crystal's structure and ground state.", "In our tests on compounds of Rh, Ir, Pd, Pt or Au with oxygen or a halogen, so narrow a gap in r²SCAN was typically 45 to 65% narrower than HSE06's, which may itself be too wide."], "on_the_method": {"known_error": "We have no test on bands as narrow as its electrons', whose masses depend strongly on the functional, and whose real carriers often hop as small polarons."}}, "run_times": {"this_property": ["r²SCAN single point with band energies, 2 runs (10 atoms, 72 k-points): 7 s (bands at 1 k-point) and 10 s (bands at 81 k-points) on 4 vCPUs (AMD EPYC).", "r²SCAN single point with band energies, 4 runs (10 atoms, 72 k-points): from 7 s (bands at 222 k-points) to 10 s (bands at 293 k-points) on 16 vCPUs (AMD EPYC), summing to 33 s.", "BoltzTraP2, band interpolation and Boltzmann transport (10 atoms, 4 bands, 556 irreducible k-points): 6 s on 4 vCPUs (Intel Xeon).", "Together these used 10 vCPU-minutes."]}}